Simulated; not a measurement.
{"material": "amorphous Hf₀.₆Sc₀.₄O₁.₈ on Ge", "family": "amorphous insulators on silicon, germanium and other cubic channels", "design": {"channel": "Ge", "host": "Hf", "guest": "Sc", "share": 0.4, "nitrogen": 0}, "what": "one periodic stack of amorphous Hf₀.₆Sc₀.₄O₁.₈ and Ge(001), with two interfaces", "formula": "Hf27Sc18Ge88O97", "method": "A stack is periodic, with two abrupt interfaces on Ge(001), and has no native oxide, interlayer, hydrogen or fixed charge. The insulator has just enough extra anions to take the electrons of the faces' cut bonds. The insulator was melted and quenched between the faces by the learned potential PET-MAD, with every mass set to 25 u, under restraints that keep the channel whole, its back bonds free of anions, the anions apart and the film unpolarised. Then r²SCAN relaxed it for up to about eight steps at one k-point, with the channel's inner planes held, and lined up the two sides by the potentials at their atoms. The insulator's edges are medians over 6 cells of the glass alone, which PET-MAD quenched and r²SCAN relaxed. They are from PBE0 with 1/ε∞ of exact exchange, in one snapshot of PET-MAD's zero-point and 300 K vibrations. The channel's edges are HSE06's at r²SCAN's lattice, with the valence edge raised as spin–orbit coupling raises r²SCAN's. The code is our DFT code, but for the channel's lattice and spin–orbit shift and the glass's ε∞, which are VASP's.", "check_against_measurements": {"summary": "This method failed its check, against internal photoemission from one group on 12 channels and photoemission from seven groups on silicon. Between channels, a change in the insulator's conduction edge over the channel's valence edge was 0.68 eV off (root mean square), where 0.5 was allowed and predicting no change gives 0.70. A change of insulator was 0.69 eV off for electrons, against 0.64, and 0.87 for holes, against 0.92. Without silica, both were about twice as far off as predicting no change. Against internal photoemission, the conduction edges of insulators other than silica lay 0.5 eV too low on silicon, on average, and 0.5 eV too high on germanium. Barriers for holes were 0.7 eV too high on average, and Al₂O₃'s and HfO₂'s on silicon 0.9 to 2.3 eV too high. Nine of the alloy channels weren't compared, SiGe among them. The channel's gap, which the barrier for electrons subtracts, is unchecked, as are the density, the permittivity and the bonds.", "properties": {}}, "caveats": ["The potential feels no long-range field, and it sets where the ions near the interface end up, and so the interface's dipole. Melting eight pairs again in r²SCAN moved their mean barriers by up to 0.7 eV, and the standard errors leave that out.", "A stack has a gap if r²SCAN gives it over 0.3 eV at its one k-point. The others are averaged in, and the mean is unsound if they are the majority.", "By our own rule, a cell is partly crystallised if its cations' strongest Bragg peak is over half a perfect crystal's. Glassy ones have 0.15 to 0.4 of it, and some lie between.", "The hybrid's gaps of these glasses can miss those of real films by about 2 eV either way. Silica's is 9.9 eV against a measured 8.9 (Afanas'ev and Stesmans, 2000)."], "against_photoemission": "This very pair wasn't compared. In the check's HfO₂ on Ge, the insulator's conduction edge over the channel's valence edge is 0.52 eV above one group's measured value, and the barrier for holes is within 0.1 eV of what follows from that group's gap of the insulator. This design may miss by another amount.", "this_stack": {"electron_barrier_ev": 2.321, "hole_barrier_ev": 3.135, "r2scan_gap_at_one_k_point_ev": 0.945}, "mean_of_all_stacks": {"electron_barrier_ev": 2.733, "hole_barrier_ev": 2.723, "percent_with_a_gap": 90.0}, "partly_crystallised": false, "strongest_bragg_peak_of_the_cations": 0.312, "mean_atom_of_the_channel_faces": {"bonds_to_insulator_anions": 2.125, "bonds_to_insulator_cations": 0.0, "bonds_along_the_face": 0.0, "share_with_under_four_bonds": 0.0}, "largest_force_left_ev_angstrom": 0.042, "quench_ps": 13.8, "structure_from_learned_potential": {"lattice_angstrom": [[11.361, 0.0, 0.0], [0.0, 11.361, 0.0], [0.0, 0.0, 32.339]], "sites_fractional": [["Ge", 0.9929, 0.9786, 0.4368], ["Ge", 0.2714, 0.2676, 0.4279], ["Ge", 0.9845, 0.4893, 0.4456], ["Ge", 0.2648, 0.7605, 0.4424], ["Ge", 0.479, 0.9727, 0.4445], ["Ge", 0.7733, 0.2791, 0.4401], ["Ge", 0.479, 0.4756, 0.438], ["Ge", 0.7707, 0.7873, 0.4389], ["Ge", 0.1202, 0.3859, 0.3953], ["Ge", 0.3842, 0.116, 0.3945], ["Ge", 0.13, 0.8672, 0.3945], ["Ge", 0.3732, 0.6243, 0.3966], ["Ge", 0.6301, 0.3784, 0.3954], ["Ge", 0.8818, 0.1317, 0.3978], ["Ge", 0.6262, 0.886, 0.3957], ["Ge", 0.8778, 0.6304, 0.3998], ["Ge", 0.0026, 0.2532, 0.3521], ["Ge", 0.2507, 0.999, 0.3515], ["Ge", 0.0008, 0.7459, 0.352], ["Ge", 0.2494, 0.5037, 0.3515], ["Ge", 0.5061, 0.2486, 0.352], ["Ge", 0.7537, 0.0082, 0.3526], ["Ge", 0.5022, 0.7515, 0.3534], ["Ge", 0.753, 0.5072, 0.353], ["Ge", 0.125, 0.125, 0.3074], ["Ge", 0.375, 0.375, 0.3074], ["Ge", 0.125, 0.625, 0.3074], ["Ge", 0.375, 0.875, 0.3074], ["Ge", 0.625, 0.125, 0.3074], ["Ge", 0.875, 0.375, 0.3074], ["Ge", 0.625, 0.625, 0.3074], ["Ge", 0.875, 0.875, 0.3074], ["Ge", 0.0, 0.0, 0.2635], ["Ge", 0.25, 0.25, 0.2635], ["Ge", 0.0, 0.5, 0.2635], ["Ge", 0.25, 0.75, 0.2635], ["Ge", 0.5, 0.0, 0.2635], ["Ge", 0.75, 0.25, 0.2635], ["Ge", 0.5, 0.5, 0.2635], ["Ge", 0.75, 0.75, 0.2635], ["Ge", 0.125, 0.375, 0.2196], ["Ge", 0.375, 0.125, 0.2196], ["Ge", 0.125, 0.875, 0.2196], ["Ge", 0.375, 0.625, 0.2196], ["Ge", 0.625, 0.375, 0.2196], ["Ge", 0.875, 0.125, 0.2196], ["Ge", 0.625, 0.875, 0.2196], ["Ge", 0.875, 0.625, 0.2196], ["Ge", 0.0, 0.25, 0.1757], ["Ge", 0.25, 0.0, 0.1757], ["Ge", 0.0, 0.75, 0.1757], ["Ge", 0.25, 0.5, 0.1757], ["Ge", 0.5, 0.25, 0.1757], ["Ge", 0.75, 0.0, 0.1757], ["Ge", 0.5, 0.75, 0.1757], ["Ge", 0.75, 0.5, 0.1757], ["Ge", 0.125, 0.125, 0.1317], ["Ge", 0.375, 0.375, 0.1317], ["Ge", 0.125, 0.625, 0.1317], ["Ge", 0.375, 0.875, 0.1317], ["Ge", 0.625, 0.125, 0.1317], ["Ge", 0.875, 0.375, 0.1317], ["Ge", 0.625, 0.625, 0.1317], ["Ge", 0.875, 0.875, 0.1317], ["Ge", 0.9921, 0.0116, 0.0853], ["Ge", 0.2464, 0.2549, 0.0837], ["Ge", 0.9989, 0.504, 0.0878], ["Ge", 0.2443, 0.7547, 0.0874], ["Ge", 0.4941, 0.0061, 0.0874], ["Ge", 0.7513, 0.2525, 0.0877], ["Ge", 0.4972, 0.5009, 0.0851], ["Ge", 0.7519, 0.7506, 0.0862], ["Ge", 0.1107, 0.3803, 0.0409], ["Ge", 0.3791, 0.1315, 0.0385], ["Ge", 0.1248, 0.8873, 0.0426], ["Ge", 0.3531, 0.6168, 0.0442], ["Ge", 0.6363, 0.3827, 0.0416], ["Ge", 0.8479, 0.1168, 0.0401], ["Ge", 0.6145, 0.8729, 0.0467], ["Ge", 0.8818, 0.6305, 0.0417], ["Ge", 0.9677, 0.2637, 0.0004], ["Ge", 0.2687, 0.9852, 0.9942], ["Ge", 0.0205, 0.7471, 0.9977], ["Ge", 0.2318, 0.5037, 0.9933], ["Ge", 0.539, 0.2345, 0.9972], ["Ge", 0.6821, 0.9739, 0.9847], ["Ge", 0.4784, 0.749, 0.007], ["Ge", 0.7837, 0.4895, 0.9954], ["O", 0.467, 0.7864, 0.552], ["Hf", 0.0423, 0.407, 0.849], ["O", 0.1227, 0.6387, 0.9777], ["O", 0.65, 0.1281, 0.9732], ["Hf", 0.0966, 0.6677, 0.5326], ["O", 0.0048, 0.7898, 0.9436], ["Hf", 0.3755, 0.3809, 0.9285], ["O", 0.188, 0.1121, 0.7403], ["O", 0.0012, 0.2415, 0.8014], ["Sc", 0.561, 0.6873, 0.5115], ["O", 0.5152, 0.7814, 0.8836], ["Hf", 0.5991, 0.201, 0.8021], ["O", 0.7997, 0.0811, 0.8974], ["O", 0.4601, 0.9927, 0.6849], ["O", 0.9648, 0.1524, 0.5036], ["O", 0.1559, 0.2551, 0.5547], ["Hf", 0.1434, 0.1145, 0.5163], ["O", 0.4285, 0.4826, 0.5936], ["O", 0.8781, 0.3769, 0.9715], ["Hf", 0.3312, 0.7835, 0.7633], ["O", 0.6105, 0.8983, 0.9426], ["Hf", 0.5855, 0.4426, 0.8506], ["O", 0.7989, 0.8036, 0.8894], ["O", 0.6021, 0.5921, 0.5596], ["O", 0.5069, 0.0072, 0.4961], ["Hf", 0.3771, 0.0712, 0.7381], ["Hf", 0.2725, 0.3915, 0.5769], ["Hf", 0.0881, 0.5107, 0.7292], ["O", 0.1968, 0.0981, 0.8443], ["Sc", 0.4119, 0.1107, 0.6415], ["O", 0.9109, 0.9677, 0.8267], ["O", 0.5361, 0.6797, 0.9635], ["Sc", 0.8174, 0.4721, 0.8976], ["Sc", 0.1788, 0.9128, 0.8596], ["O", 0.3915, 0.3357, 0.5365], ["Hf", 0.8432, 0.8139, 0.8284], ["O", 0.0347, 0.0126, 0.8938], ["Sc", 0.9295, 0.949, 0.5277], ["O", 0.6969, 0.7416, 0.4828], ["O", 0.8719, 0.4196, 0.8362], ["O", 0.936, 0.7305, 0.7829], ["Hf", 0.1777, 0.2106, 0.7919], ["O", 0.2472, 0.2792, 0.6242], ["O", 0.5618, 0.057, 0.8368], ["O", 0.2563, 0.0059, 0.9392], ["O", 0.0125, 0.2541, 0.8826], ["O", 0.6858, 0.833, 0.8064], ["Sc", 0.1666, 0.6522, 0.6373], ["O", 0.2107, 0.1863, 0.4678], ["O", 0.0646, 0.1906, 0.9669], ["Sc", 0.6551, 0.7045, 0.9196], ["Sc", 0.1008, 0.6885, 0.8104], ["Hf", 0.4339, 0.9617, 0.5511], ["O", 0.048, 0.767, 0.8639], ["O", 0.6509, 0.3737, 0.7969], ["O", 0.1946, 0.8394, 0.8035], ["O", 0.4475, 0.7534, 0.7169], ["O", 0.704, 0.9621, 0.6992], ["Sc", 0.1249, 0.978, 0.6968], ["Hf", 0.5358, 0.4245, 0.5481], ["O", 0.9358, 0.4171, 0.7288], ["Hf", 0.3795, 0.1321, 0.8594], ["O", 0.3677, 0.1715, 0.7949], ["Sc", 0.6174, 0.8131, 0.6965], ["O", 0.2151, 0.717, 0.4912], ["O", 0.3544, 0.195, 0.6928], ["O", 0.4424, 0.9326, 0.7754], ["O", 0.1474, 0.0573, 0.6417], ["Hf", 0.672, 0.1664, 0.6005], ["O", 0.2262, 0.631, 0.76], ["O", 0.6904, 0.5777, 0.8702], ["O", 0.5397, 0.7839, 0.6419], ["O", 0.2409, 0.5127, 0.9346], ["O", 0.0701, 0.5109, 0.796], ["O", 0.5207, 0.0828, 0.5841], ["Sc", 0.6347, 0.1812, 0.908], ["O", 0.2782, 0.9123, 0.7216], ["O", 0.2957, 0.241, 0.9032], ["O", 0.8655, 0.9026, 0.4598], ["O", 0.364, 0.9487, 0.8617], ["O", 0.0703, 0.969, 0.4846], ["O", 0.6657, 0.314, 0.5685], ["O", 0.5104, 0.2689, 0.856], ["Hf", 0.4318, 0.9115, 0.9214], ["O", 0.2753, 0.7635, 0.9017], ["Hf", 0.9131, 0.7617, 0.721], ["O", 0.0067, 0.5267, 0.8941], ["O", 0.1821, 0.8316, 0.658], ["Hf", 0.8456, 0.2354, 0.5333], ["O", 0.2052, 0.3645, 0.7499], ["O", 0.7857, 0.1805, 0.6499], ["O", 0.347, 0.386, 0.9879], ["O", 0.7578, 0.7183, 0.7037], ["O", 0.8814, 0.3794, 0.4623], ["O", 0.7152, 0.2441, 0.4882], ["O", 0.4672, 0.5105, 0.8986], ["Hf", 0.1228, 0.6576, 0.912], ["O", 0.7836, 0.0869, 0.558], ["Sc", 0.1356, 0.1536, 0.9145], ["O", 0.9718, 0.9163, 0.7092], ["O", 0.3857, 0.8699, 0.9828], ["Sc", 0.4824, 0.6653, 0.6021], ["O", 0.5246, 0.2921, 0.9461], ["O", 0.5537, 0.145, 0.7462], ["O", 0.3726, 0.3682, 0.4498], ["O", 0.139, 0.7551, 0.5859], ["Sc", 0.2721, 0.4801, 0.799], ["O", 0.7866, 0.2327, 0.7299], ["O", 0.4225, 0.7356, 0.8142], ["Hf", 0.3667, 0.8357, 0.6666], ["O", 0.9293, 0.2753, 0.5863], ["O", 0.0295, 0.5457, 0.4926], ["O", 0.1741, 0.4774, 0.6764], ["O", 0.0472, 0.0353, 0.5696], ["O", 0.699, 0.3452, 0.8913], ["O", 0.4327, 0.508, 0.8223], ["O", 0.0456, 0.2525, 0.6686], ["Hf", 0.9095, 0.1315, 0.8506], ["Hf", 0.3862, 0.6465, 0.8673], ["Hf", 0.075, 0.1947, 0.608], ["Sc", 0.1761, 0.924, 0.5994], ["O", 0.8321, 0.9434, 0.9739], ["O", 0.0304, 0.6533, 0.6963], ["O", 0.5669, 0.1883, 0.6519], ["O", 0.2093, 0.3473, 0.8327], ["Sc", 0.8415, 0.3332, 0.7818], ["O", 0.397, 0.8391, 0.4558], ["O", 0.3355, 0.6763, 0.6367], ["O", 0.3539, 0.944, 0.613], ["O", 0.5217, 0.519, 0.4893], ["O", 0.481, 0.0772, 0.9114], ["O", 0.2668, 0.0018, 0.5411], ["O", 0.7718, 0.1838, 0.8154], ["O", 0.1668, 0.533, 0.5739], ["O", 0.7607, 0.5711, 0.9486], ["Hf", 0.6714, 0.1255, 0.6987], ["Sc", 0.8864, 0.2959, 0.6839], ["Hf", 0.8962, 0.9258, 0.9184], ["O", 0.9658, 0.7857, 0.5323], ["Sc", 0.2136, 0.301, 0.6873], ["Hf", 0.5286, 0.8843, 0.8258], ["O", 0.2191, 0.5945, 0.8512]]}, "structure_after_r2scan": {"lattice_angstrom": [[11.361, 0.0, 0.0], [0.0, 11.361, 0.0], [0.0, 0.0, 32.339]], "sites_fractional": [["Ge", 0.9886, 0.9723, 0.4361], ["Ge", 0.2687, 0.2631, 0.4293], ["Ge", 0.9866, 0.485, 0.4419], ["Ge", 0.2612, 0.7597, 0.4402], ["Ge", 0.4782, 0.9707, 0.4446], ["Ge", 0.7696, 0.2777, 0.4421], ["Ge", 0.4747, 0.4665, 0.4395], ["Ge", 0.7706, 0.7787, 0.4385], ["Ge", 0.1216, 0.3792, 0.3945], ["Ge", 0.3845, 0.1168, 0.3952], ["Ge", 0.1263, 0.8657, 0.3932], ["Ge", 0.3752, 0.6215, 0.3981], ["Ge", 0.6263, 0.3732, 0.3964], ["Ge", 0.8775, 0.1292, 0.3998], ["Ge", 0.6245, 0.8797, 0.3968], ["Ge", 0.8792, 0.6284, 0.3984], ["Ge", 0.999, 0.2495, 0.3519], ["Ge", 0.2507, 0.9993, 0.3514], ["Ge", 0.999, 0.7451, 0.3502], ["Ge", 0.25, 0.5019, 0.3515], ["Ge", 0.5041, 0.247, 0.3512], ["Ge", 0.7516, 0.0051, 0.353], ["Ge", 0.5006, 0.749, 0.3529], ["Ge", 0.7504, 0.504, 0.3529], ["Ge", 0.125, 0.125, 0.3074], ["Ge", 0.375, 0.375, 0.3074], ["Ge", 0.125, 0.625, 0.3074], ["Ge", 0.375, 0.875, 0.3074], ["Ge", 0.625, 0.125, 0.3074], ["Ge", 0.875, 0.375, 0.3074], ["Ge", 0.625, 0.625, 0.3074], ["Ge", 0.875, 0.875, 0.3074], ["Ge", 0.0, 0.0, 0.2635], ["Ge", 0.25, 0.25, 0.2635], ["Ge", 0.0, 0.5, 0.2635], ["Ge", 0.25, 0.75, 0.2635], ["Ge", 0.5, 0.0, 0.2635], ["Ge", 0.75, 0.25, 0.2635], ["Ge", 0.5, 0.5, 0.2635], ["Ge", 0.75, 0.75, 0.2635], ["Ge", 0.125, 0.375, 0.2196], ["Ge", 0.375, 0.125, 0.2196], ["Ge", 0.125, 0.875, 0.2196], ["Ge", 0.375, 0.625, 0.2196], ["Ge", 0.625, 0.375, 0.2196], ["Ge", 0.875, 0.125, 0.2196], ["Ge", 0.625, 0.875, 0.2196], ["Ge", 0.875, 0.625, 0.2196], ["Ge", 0.0, 0.25, 0.1757], ["Ge", 0.25, 0.0, 0.1757], ["Ge", 0.0, 0.75, 0.1757], ["Ge", 0.25, 0.5, 0.1757], ["Ge", 0.5, 0.25, 0.1757], ["Ge", 0.75, 0.0, 0.1757], ["Ge", 0.5, 0.75, 0.1757], ["Ge", 0.75, 0.5, 0.1757], ["Ge", 0.125, 0.125, 0.1317], ["Ge", 0.375, 0.375, 0.1317], ["Ge", 0.125, 0.625, 0.1317], ["Ge", 0.375, 0.875, 0.1317], ["Ge", 0.625, 0.125, 0.1317], ["Ge", 0.875, 0.375, 0.1317], ["Ge", 0.625, 0.625, 0.1317], ["Ge", 0.875, 0.875, 0.1317], ["Ge", 0.9925, 0.0092, 0.0861], ["Ge", 0.247, 0.2534, 0.0846], ["Ge", 0.9996, 0.5024, 0.0879], ["Ge", 0.2449, 0.7518, 0.0879], ["Ge", 0.4943, 0.0047, 0.0882], ["Ge", 0.7533, 0.249, 0.0878], ["Ge", 0.4973, 0.4988, 0.0861], ["Ge", 0.752, 0.7488, 0.0874], ["Ge", 0.1101, 0.3744, 0.0417], ["Ge", 0.3751, 0.1256, 0.0391], ["Ge", 0.1201, 0.8796, 0.0429], ["Ge", 0.352, 0.6114, 0.0448], ["Ge", 0.6319, 0.3758, 0.0425], ["Ge", 0.845, 0.1067, 0.041], ["Ge", 0.6148, 0.8699, 0.0483], ["Ge", 0.8757, 0.6245, 0.0419], ["Ge", 0.9676, 0.2526, 0.0038], ["Ge", 0.2681, 0.9739, 0.9973], ["Ge", 0.0171, 0.7366, 0.9991], ["Ge", 0.231, 0.4957, 0.9952], ["Ge", 0.5347, 0.2266, 0.9993], ["Ge", 0.6838, 0.9674, 0.987], ["Ge", 0.48, 0.7431, 0.0102], ["Ge", 0.7801, 0.4763, 0.9969], ["O", 0.4796, 0.7601, 0.5519], ["Hf", 0.0367, 0.3874, 0.85], ["O", 0.1165, 0.6252, 0.9795], ["O", 0.6438, 0.1207, 0.9757], ["Hf", 0.0985, 0.6532, 0.5293], ["O", 0.9976, 0.7744, 0.945], ["Hf", 0.3693, 0.3677, 0.9297], ["O", 0.1847, 0.0829, 0.7419], ["O", 0.9933, 0.2122, 0.8017], ["Sc", 0.5809, 0.6578, 0.5146], ["O", 0.5019, 0.7633, 0.8872], ["Hf", 0.5899, 0.1791, 0.8021], ["O", 0.7933, 0.0737, 0.9011], ["O", 0.4628, 0.9582, 0.6875], ["O", 0.9658, 0.1409, 0.5056], ["O", 0.1579, 0.2343, 0.5548], ["Hf", 0.147, 0.0948, 0.5156], ["O", 0.4318, 0.4583, 0.5915], ["O", 0.8756, 0.3634, 0.9757], ["Hf", 0.3188, 0.761, 0.7643], ["O", 0.602, 0.8948, 0.9462], ["Hf", 0.5767, 0.4239, 0.8492], ["O", 0.7849, 0.777, 0.8952], ["O", 0.6157, 0.5606, 0.5627], ["O", 0.5126, 0.9936, 0.4972], ["Hf", 0.3718, 0.0464, 0.7386], ["Hf", 0.2758, 0.3687, 0.5742], ["Hf", 0.0706, 0.4899, 0.7294], ["O", 0.1918, 0.0799, 0.8451], ["Sc", 0.419, 0.0727, 0.6429], ["O", 0.8853, 0.9388, 0.8401], ["O", 0.537, 0.6683, 0.9678], ["Sc", 0.8094, 0.4531, 0.8971], ["Sc", 0.172, 0.8916, 0.8617], ["O", 0.4018, 0.3022, 0.5377], ["Hf", 0.8238, 0.7824, 0.834], ["O", 0.0345, 0.9932, 0.8965], ["Sc", 0.9283, 0.9336, 0.5268], ["O", 0.7058, 0.7243, 0.4832], ["O", 0.8659, 0.3912, 0.8369], ["O", 0.9192, 0.7205, 0.786], ["Hf", 0.1701, 0.1876, 0.7916], ["O", 0.2407, 0.2724, 0.6244], ["O", 0.5502, 0.037, 0.8371], ["O", 0.2557, 0.995, 0.9426], ["O", 0.0062, 0.2347, 0.8835], ["O", 0.6693, 0.8066, 0.8109], ["Sc", 0.1729, 0.6245, 0.6309], ["O", 0.2115, 0.176, 0.4688], ["O", 0.0633, 0.1821, 0.9688], ["Sc", 0.6444, 0.6786, 0.9202], ["Sc", 0.086, 0.6692, 0.8106], ["Hf", 0.4384, 0.9348, 0.5498], ["O", 0.0316, 0.7435, 0.8651], ["O", 0.6449, 0.351, 0.7967], ["O", 0.1834, 0.8185, 0.8054], ["O", 0.435, 0.7205, 0.719], ["O", 0.7121, 0.9161, 0.7115], ["Sc", 0.1223, 0.9531, 0.6952], ["Hf", 0.5441, 0.3935, 0.5483], ["O", 0.9276, 0.3816, 0.7283], ["Hf", 0.3716, 0.1176, 0.86], ["O", 0.3632, 0.1513, 0.7945], ["Sc", 0.606, 0.7768, 0.7017], ["O", 0.2133, 0.7101, 0.4889], ["O", 0.3481, 0.1639, 0.6909], ["O", 0.4309, 0.9082, 0.7767], ["O", 0.1571, 0.0343, 0.6404], ["Hf", 0.6769, 0.1294, 0.6033], ["O", 0.2155, 0.6097, 0.7618], ["O", 0.6859, 0.559, 0.8687], ["O", 0.5402, 0.7527, 0.645], ["O", 0.2366, 0.5022, 0.936], ["O", 0.0564, 0.4895, 0.796], ["O", 0.5283, 0.0453, 0.5859], ["Sc", 0.6295, 0.1681, 0.9106], ["O", 0.2727, 0.8859, 0.7208], ["O", 0.2892, 0.2279, 0.9043], ["O", 0.8624, 0.8966, 0.46], ["O", 0.3568, 0.933, 0.8648], ["O", 0.0693, 0.9567, 0.4836], ["O", 0.6668, 0.2813, 0.5747], ["O", 0.5021, 0.2529, 0.8552], ["Hf", 0.4305, 0.9041, 0.9246], ["O", 0.2556, 0.7455, 0.9006], ["Hf", 0.8865, 0.7532, 0.725], ["O", 0.997, 0.5044, 0.8953], ["O", 0.1804, 0.8008, 0.6567], ["Hf", 0.8451, 0.2142, 0.5371], ["O", 0.1989, 0.341, 0.7497], ["O", 0.792, 0.1275, 0.6528], ["O", 0.3431, 0.376, 0.9892], ["O", 0.7404, 0.6772, 0.7084], ["O", 0.881, 0.379, 0.4573], ["O", 0.7191, 0.2557, 0.4933], ["O", 0.4622, 0.4964, 0.8994], ["Hf", 0.1096, 0.6393, 0.9135], ["O", 0.7878, 0.0589, 0.5579], ["Sc", 0.1302, 0.1376, 0.9165], ["O", 0.969, 0.8958, 0.7076], ["O", 0.383, 0.8591, 0.9855], ["Sc", 0.4909, 0.6373, 0.6024], ["O", 0.5181, 0.2822, 0.9479], ["O", 0.5508, 0.1163, 0.7462], ["O", 0.3601, 0.3702, 0.4533], ["O", 0.1496, 0.7351, 0.5823], ["Sc", 0.2624, 0.4599, 0.7983], ["O", 0.7847, 0.1963, 0.7309], ["O", 0.4077, 0.7159, 0.8167], ["Hf", 0.3634, 0.8038, 0.6667], ["O", 0.9274, 0.2494, 0.5914], ["O", 0.0322, 0.5323, 0.4903], ["O", 0.1598, 0.4646, 0.6768], ["O", 0.0509, 0.0157, 0.5693], ["O", 0.6892, 0.329, 0.8915], ["O", 0.4226, 0.489, 0.823], ["O", 0.0493, 0.2219, 0.6706], ["Hf", 0.8987, 0.1145, 0.8527], ["Hf", 0.3708, 0.6274, 0.8688], ["Hf", 0.0806, 0.1723, 0.6084], ["Sc", 0.1803, 0.9023, 0.5974], ["O", 0.8293, 0.9296, 0.9728], ["O", 0.0005, 0.6351, 0.7073], ["O", 0.5738, 0.1477, 0.6551], ["O", 0.2009, 0.326, 0.832], ["Sc", 0.8355, 0.3067, 0.7813], ["O", 0.3765, 0.855, 0.4562], ["O", 0.3396, 0.6467, 0.6351], ["O", 0.3582, 0.9117, 0.6133], ["O", 0.5269, 0.4975, 0.4916], ["O", 0.475, 0.0689, 0.9121], ["O", 0.2718, 0.9837, 0.5422], ["O", 0.7626, 0.1598, 0.8161], ["O", 0.1724, 0.5133, 0.5716], ["O", 0.7519, 0.5484, 0.9488], ["Hf", 0.6763, 0.0805, 0.7022], ["Sc", 0.8863, 0.2564, 0.684], ["Hf", 0.8893, 0.9079, 0.9171], ["O", 0.9682, 0.771, 0.532], ["Sc", 0.213, 0.2844, 0.6871], ["Hf", 0.5127, 0.8645, 0.8284], ["O", 0.2054, 0.57, 0.8518]]}, "definitions": "The barrier for holes is the channel's valence edge less the insulator's, and that for electrons is the insulator's conduction edge less the channel's. By our own rule, the glass's valence edge passes over one filled level for every 20 anions, which in oxides usually puts it 0.2 to 0.7 eV under the highest, and with nitrogen can put it further. Its conduction edge passes over up to as many empty levels that are spread over fewer than ten atoms.", "run_times": ["r²SCAN and HSE06 on the channel's crystal in our DFT code (8 atoms): 44 s on 16 vCPUs (Intel Xeon).", "melt, quench and vibrations of the glass with PET-MAD, 6 runs (98 atoms): 1,134 to 1,281 s each on 4 vCPUs (Intel Xeon).", "r²SCAN relaxation of the glass in our DFT code, 6 runs (98 atoms): 154 to 332 s each on 16 vCPUs (AMD EPYC, Intel Xeon).", "levels of the glass in our DFT code, once with HSE06 and twice with dielectric-dependent PBE0, 6 runs (98 atoms): 350 to 711 s each on 16 vCPUs (AMD EPYC, Intel Xeon).", "melt and quench of the insulator on the channel with PET-MAD, 10 runs (230 atoms): 973 to 1,618 s each on 16 vCPUs (AMD EPYC).", "r²SCAN relaxation of the stack in our DFT code, 10 runs (230 atoms): 414 to 896 s each on 16 vCPUs (AMD EPYC, Intel Xeon)."]}